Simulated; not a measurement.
{"what": "Modifying a surface, as before an etch: N replaced by 2 O, on bare ZrN(100)", "coverage": "8 exchanges in the cell, which is 9.5 per nm², or 1 for each (1×1) cell of the unreconstructed face", "series": "The coverage changes, through 1, 2, 4, 6 and 8 in the cell.", "method": "Plane-wave PAW DFT in our DFT code, with a smooth cutoff centred on 570 eV, a shifted 4×4 mesh, a dipole correction, and Gaussian smearing of 0.2 eV, extrapolated to zero. Slabs and gases were relaxed in r²SCAN+rVV10. RPBE and rev-vdW-DF2 are single points on the r²SCAN+rVV10 structures and lattice, and of those only rev-vdW-DF2 has dispersion. The cell keeps the untreated lattice, so a modified layer can be strained. Energies have no zero-point, thermal or spin–orbit terms, and none is a barrier. Each slab's energy had a search for lower electronic states, spin-polarised ones included. Each gas is the lowest of a few shapes, in each functional's own lowest spin, which needn't be the measured ground state.", "starting_surface": "Zr₃₂N₃₂, over 83.8 Å². The slab was cut from the bulk crystal, with 4 atomic layers. The lowest 2 are held at the bulk's places.", "search": "Basin hopping with short anneals, on the learned potentials PET-MAD-XS and PET-MAD-S (1.6), which have no spin, tried 25,150 structures, with the added atoms on the surface, in its bonds and beneath it. From the lowest, 200 more were tried on another learned potential. The lowest structures on like materials were also tried here, first on a learned potential. The surface's own atoms could move, but none was added or lost beyond the exchange, which fixes only the net composition. A structure didn't count if a molecule had come off, if two like added atoms had bonded, if one lay among the held atoms, or if it stood over 6 Å above the starting top. DFT calculated 17 of them and relaxed 14, with PET-MAD-S choosing the optimiser's steps. DFT ranked them without spin, apart from the few that had a search for lower states, and then tried 15 of the others again with spin. The lowest in this cell needn't be the real surface's form, nor one that it can reach.", "known_errors": "This surface's values haven't been checked against measurements. On elemental metals, r²SCAN+rVV10 overbound 14 measured adatoms by a mean 12% of their bonds (0.41 eV), and RPBE erred by 5%. Against nine measured enthalpies of reactions among main-group gases, the bare electronic energies were off by a mean 2% (0.16 eV) in r²SCAN+rVV10, 8% in RPBE, 5% in rev-vdW-DF2 and 2% in HSE06. Against four of tungsten's fluorides, which also lack spin–orbit coupling, r²SCAN+rVV10 overbound by a mean 7% (0.9 eV). Removal energies haven't been checked against measurements, and aren't etch rates. They can jump by several eV between coverages, with how well the hole heals. Of about 1,600 whose remaining atoms another calculation also reached, a fifth were over 10% lower with the rest in its lowest known form. RPBE's removal energies can be far below the others'. In one test each on Si, TiN and HfO₂, relaxing the slabs in RPBE at its own volume raised them by 1, 5 and 19% (up to 0.65 eV), which closed under a fifth of that difference. A second search, twice as hard and from another seed, ended over 0.05 eV a cell above or below the first in 3 of 78 plain overlayers, and in 33 of 76 rebuilt layers. Those 33 differed by a median 3% of the mean reaction energy (0.04 eV), and four by over 10%. On the same structures and one k-point, VASP differed from our DFT code by a mean 0.7% in both 173 reaction energies (0.01 eV) and 100 removal energies (0.03 eV). Lower structures can still have been missed. A rebuilt layer's shift of levels depends on the structure that its search ended in, which all the methods share. In 76 such layers a second search moved it by a mean 22% (0.24 eV) in r²SCAN+rVV10, and by up to 2 eV, with a change of sign. It moved 78 plain overlayers' shifts by a mean 4%, and seven of those by 0.05 to 0.5 eV.", "doubts": ["Some of these results are doubtful; see the notes after them."], "lowest_structure_in_r²SCAN+rVV10": "Back bonds broken in the cell, besides those of the atoms that were exchanged: 5. Added atoms that lie beneath a neighbour: 6. Atoms other than H, N, O, S and halogens that lie over 1.2 Å from the starting places that they best match: 5 Zr (up to 2.9 Å; 3 lifted by over 1.5 Å, and at most 2.0).", "reaction_energies_eV (negative is downhill)": [{"reaction": "N(surface) + 2 H₂O(g) → 2 O(surface) + NH₃(g) + 1/2 H₂(g)", "mean_from_the_starting_surface": {"r²SCAN+rVV10": -3.05, "RPBE": -2.54, "rev-vdW-DF2": -2.73}, "methods_on_its_sign": "they agree", "mean_from_6_to_8_in_the_cell": {"r²SCAN+rVV10": -3.0, "RPBE": -2.64, "rev-vdW-DF2": -2.63}}, {"reaction": "N(surface) + O₂(g) → 2 O(surface) + 1/2 N₂(g)", "mean_from_the_starting_surface": {"r²SCAN+rVV10": -7.03, "RPBE": -6.46, "rev-vdW-DF2": -6.74}, "methods_on_its_sign": "they agree"}], "taking_off_an_atom": {"about": "The energy to take one atom of the surface into the gas, alone or with ligands from within 5 Å. PET-MAD-S ranked up to 12 unlike atoms that have enough within that reach, mostly with only their own and the nearest others, and DFT relaxed what the easiest of those left behind. That had no further search, so each value is an upper bound on its reaction's energy in this cell. A lone atom was taken from a modified site. Bonds and moves are net changes, since a like atom can drop into the hole. Only these products were tried.", "from_this_surface": [{"leaves_as": "Zr(g)", "its_unpaired_electrons_in_r²SCAN+rVV10": 4, "energy_eV": {"r²SCAN+rVV10": 8.07, "RPBE": 7.22, "rev-vdW-DF2": 8.65}, "methods_on_the_sign": "they agree", "bonds_cut": {"Zr–O": 5}, "net_bonds_gained_by_the_rest": {"Zr–O": 1, "Zr–N": -1}, "atoms_tried": 8, "largest_move_of_the_rest_Å": 1.53}, {"leaves_as": "ZrO₂(g)", "its_unpaired_electrons_in_r²SCAN+rVV10": 0, "energy_eV": {"r²SCAN+rVV10": 9.13, "RPBE": 7.14, "rev-vdW-DF2": 8.47}, "methods_on_the_sign": "they agree", "bonds_cut": {"Zr–O": 8, "Zr–N": 1}, "net_bonds_gained_by_the_rest": {"Zr–O": 4}, "its_ligands": "It had 2 of its 2 ligands, but by the net change it left 1 of those behind, and took 1 from other atoms.", "atoms_tried": 8, "largest_move_of_the_rest_Å": 1.71}, {"leaves_as": "NO(g)", "its_unpaired_electrons_in_r²SCAN+rVV10": 1, "energy_eV": {"r²SCAN+rVV10": 11.72, "RPBE": 10.71, "rev-vdW-DF2": 11.28}, "methods_on_the_sign": "they agree", "bonds_cut": {"Zr–O": 4, "Zr–N": 4}, "net_bonds_gained_by_the_rest": {"Zr–Zr": 1, "Zr–O": 4}, "its_ligands": "It had none of its 1 ligand, and took 1 from other atoms.", "atoms_tried": 1, "largest_move_of_the_rest_Å": 1.28}], "from_the_starting_surface": [{"leaves_as": "Zr(g)", "its_unpaired_electrons_in_r²SCAN+rVV10": 4, "energy_eV": {"r²SCAN+rVV10": 8.88, "RPBE": 8.31, "rev-vdW-DF2": 9.48}, "methods_on_the_sign": "they agree", "bonds_cut": {"Zr–N": 5}, "atoms_tried": 1, "largest_move_of_the_rest_Å": 0.18}]}, "the_modified_layer": {"about": "All in r²SCAN+rVV10, as means over each group. For the surface's own atoms, two numbers are the values before and after the modification. Bonds are judged by distance. A back bond joins two of the starting surface's atoms, other than H and terminal groups, and counts as broken once it's 25% longer or another atom has gone into it. ICOHP (more negative for a stronger covalent bond, and not a bond energy) and the bond order ICOBI come from our DFT code's own, still provisional projection, and compare only between bonds of the same elements. Bader's charges are left out where their basins are in doubt. Löwdin's depend on the projection, and show only trends.", "added_atoms": [{"atoms": "5 O, bonded to 2 Zr", "height_over_those_Å": 0.66, "Bader_charge_e": -1.27, "Löwdin_charge_e": -0.7, "O–Zr": {"length_Å": 1.986, "range_Å": [1.92, 2.07], "ICOHP_eV": -6.39, "ICOBI": 0.91}}, {"atoms": "4 O, bonded to 3 Zr, with at least one of those over 0.6 Å above it", "height_over_those_Å": 0.23, "Bader_charge_e": -1.35, "Löwdin_charge_e": -0.71, "O–Zr": {"length_Å": 2.108, "range_Å": [1.97, 2.32], "ICOHP_eV": -4.68, "ICOBI": 0.61}}, {"atoms": "4 O, bonded to 3 Zr", "height_over_those_Å": 0.63, "Bader_charge_e": -1.34, "Löwdin_charge_e": -0.74, "O–Zr": {"length_Å": 2.128, "range_Å": [2.01, 2.28], "ICOHP_eV": -4.42, "ICOBI": 0.58}}, {"atoms": "2 O, bonded to 4 Zr, with at least one of those over 0.6 Å above it", "height_over_those_Å": 0.0, "Bader_charge_e": -1.36, "Löwdin_charge_e": -0.71, "O–Zr": {"length_Å": 2.209, "range_Å": [2.01, 2.31], "ICOHP_eV": -3.57, "ICOBI": 0.46}}, {"atoms": "1 O, bonded to 5 Zr", "height_over_those_Å": 0.45, "Bader_charge_e": -1.48, "Löwdin_charge_e": -0.77, "O–Zr": {"length_Å": 2.344, "range_Å": [2.26, 2.37], "ICOHP_eV": -2.59, "ICOBI": 0.33}}], "lowest_and_highest_added_atom_over_the_starting_top_Å": [-2.37, 2.14], "mean_distance_to_the_nearest_like_added_atom_Å": {"O": 2.8}, "the_surface's_atoms": [{"atoms": "4 Zr, bonded to 1 O of the added atoms", "rise_Å": -0.03, "Bader_charge_e": [1.92, 2.03], "change_of_Löwdin_charge_e": 0.12, "back_bonds_an_atom": {"before": 6.0, "kept": 5.0, "lost_in_the_exchange": 1.0}, "kept_back_bonds": {"to": "N", "length_Å": [2.289, 2.287], "ICOHP_eV": [-3.21, -3.37], "ICOBI": [0.434, 0.479]}}, {"atoms": "4 Zr, bonded to 2 O of the added atoms", "rise_Å": -0.03, "Bader_charge_e": [1.91, 2.1], "change_of_Löwdin_charge_e": 0.19, "back_bonds_an_atom": {"before": 6.0, "kept": 4.0, "lost_in_the_exchange": 2.0}, "kept_back_bonds": {"to": "N", "length_Å": [2.288, 2.259], "ICOHP_eV": [-3.19, -3.65], "ICOBI": [0.429, 0.539]}}, {"atoms": "1 Zr, bonded to 3 O of the added atoms", "rise_Å": 1.07, "Bader_charge_e": [1.99, 2.52], "change_of_Löwdin_charge_e": 0.55, "back_bonds_an_atom": {"before": 5.0, "kept": 1.0, "broken": 1.0, "lost_in_the_exchange": 3.0}, "kept_back_bonds": {"to": "N", "length_Å": [2.295, 2.06], "ICOHP_eV": [-3.57, -5.67], "ICOBI": [0.553, 0.855]}}, {"atoms": "3 Zr, bonded to 4 O of the added atoms", "rise_Å": 0.46, "Bader_charge_e": [1.99, 2.49], "change_of_Löwdin_charge_e": 0.46, "back_bonds_an_atom": {"before": 5.0, "kept": 1.3, "lost_in_the_exchange": 3.7}, "kept_back_bonds": {"to": "N", "length_Å": [2.23, 2.139], "ICOHP_eV": [-3.84, -4.78], "ICOBI": [0.62, 0.706]}}, {"atoms": "1 Zr, bonded to 5 O of the added atoms", "rise_Å": 0.19, "Bader_charge_e": [2.0, 2.56], "change_of_Löwdin_charge_e": 0.5, "back_bonds_an_atom": {"before": 5.0, "kept": 1.0, "lost_in_the_exchange": 4.0}, "kept_back_bonds": {"to": "N", "length_Å": [2.166, 2.256], "ICOHP_eV": [-4.12, -3.59], "ICOBI": [0.686, 0.529]}}, {"atoms": "3 lifted Zr, bonded to 5 O of the added atoms", "rise_Å": 1.9, "Bader_charge_e": [1.99, 2.6], "change_of_Löwdin_charge_e": 0.6, "back_bonds_an_atom": {"before": 5.0, "kept": 0.0, "broken": 1.3, "lost_in_the_exchange": 3.7}}], "broken_back_bonds_in_the_cell": 5}, "levels_eV": {"work_function_before_and_after": {"r²SCAN+rVV10": [2.29, 2.93], "RPBE": [2.13, 2.88], "rev-vdW-DF2": [2.72, 3.31]}, "its_change": {"r²SCAN+rVV10": 0.65, "RPBE": 0.76, "rev-vdW-DF2": 0.59}}, "other_structures": {"others_that_r²SCAN+rVV10_relaxed_to_within_0.01_to_0.2_eV_a_cell": 3, "some_with_other_sites_or_bonds (which needn't be the next lowest)": [{"r²SCAN+rVV10_energy_above_this_one_eV_a_cell": 0.15, "added_atoms": "7 O bonded to 4 Zr, with at least one of those over 0.6 Å above it; 5 O bonded to 3 Zr; 4 O bonded to 2 Zr. Broken bonds of the surface's own: 4."}]}, "structure": {"about": "Relaxed in r²SCAN+rVV10, in Cartesian Å, and without its 16 deepest atoms.", "cell": [[9.154, 0.0, 0.0], [0.0, 9.154, 0.0], [0.0, 0.0, 26.0]], "added": ["O 7.02 2.30 11.06", "O 1.80 2.48 11.04", "O 4.54 4.46 10.91", "O 4.45 8.64 10.86", "O 6.44 6.31 10.83", "O 2.36 6.61 10.83", "O 0.14 0.02 10.82", "O 8.71 4.23 10.76", "O 4.37 2.17 8.84", "O 4.70 6.98 8.79", "O 6.64 8.97 8.73", "O 7.01 4.69 8.72", "O 9.13 2.43 8.72", "O 2.48 9.05 8.72", "O 2.19 4.46 8.72", "O 2.29 2.28 6.55"], "others": ["Zr 4.35 6.69 10.74", "Zr 6.66 4.18 10.64", "Zr 8.99 1.97 10.63", "Zr 3.17 3.31 9.99", "Zr 1.26 7.92 9.84", "Zr 4.59 0.13 8.96", "Zr 6.99 6.98 8.89", "Zr 0.13 4.63 8.82", "N 9.07 6.74 8.81", "N 6.87 6.86 6.72", "N 4.56 0.03 6.71", "N 0.02 4.56 6.66", "N 4.58 4.58 6.61", "N 0.01 0.02 6.60", "N 6.86 2.30 6.59", "N 2.31 6.86 6.58", "Zr 9.07 2.23 6.58", "Zr 2.26 9.08 6.56", "Zr 4.55 6.83 6.54", "Zr 6.89 0.05 6.54", "Zr 4.65 2.34 6.54", "Zr 0.04 6.92 6.53", "Zr 6.82 4.54 6.52", "Zr 2.36 4.65 6.51", "Zr 4.58 4.58 4.29", "Zr 6.87 6.87 4.29", "Zr 4.58 0.00 4.29", "Zr 6.87 2.29 4.29", "Zr 0.00 4.58 4.29", "Zr 2.29 6.87 4.29", "Zr 0.00 0.00 4.29", "Zr 2.29 2.29 4.29", "N 6.87 4.58 4.29", "N 0.00 6.87 4.29", "N 6.87 0.00 4.29", "N 0.00 2.29 4.29", "N 2.29 4.58 4.29", "N 4.58 6.87 4.29", "N 2.29 0.00 4.29", "N 4.58 2.29 4.29"]}, "notes_on_the_results": {"doubts": ["An added atom is bonded to a held one, so the slab is thin for this layer."]}, "run_times": ["r²SCAN+rVV10 relaxation of the starting surface in our DFT code, with other functionals' single points (64 atoms): 1,320 s on 16 vCPUs (AMD EPYC).", "r²SCAN+rVV10 relaxations of a gas in our DFT code, with other functionals' single points, 8 runs (1 to 4 atoms): 29 to 800 s each on 8 vCPUs (AMD EPYC, AMD EPYC 9755, Intel Xeon).", "relaxations with the treatment undone, on the learned potential PET-MAD-S (1.6): 49 s on 32 vCPUs (Intel Xeon 6975P-C).", "r²SCAN+rVV10 relaxations of the surfaces that products leave behind, in our DFT code, with other functionals' single points, 2 runs (63 to 70 atoms): 654 to 7,806 s each on 32 vCPUs (Intel Xeon).", "basin hopping on the learned potentials PET-MAD-XS and PET-MAD-S (1.6), 2 runs (72 atoms): 1,387 to 1,604 s each on 16 vCPUs (AMD EPYC).", "random changes to structures, with no calculation: 7 s on 4 vCPUs (Intel Xeon).", "relaxations with a learned potential, and not DFT, 3 runs (72 atoms): 1 to 19 s each on one shared H100.", "r²SCAN+rVV10 relaxations of a coverage's candidates in our DFT code, with other functionals' single points, 2 runs (72 atoms): 1,660 to 5,501 s each on 32 vCPUs (AMD EPYC, Intel Xeon)."]}